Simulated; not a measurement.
{"formula": "RbTlGa2I4", "space_group": "P2/m", "property": "refractive index and optical absorption", "method": {"name": "r²SCAN+rVV10 by independent particles, moved to HSE06's gap, without excitons, local fields, phonons or spin–orbit coupling", "program": "dft", "known_error": "In our tests on 54 crystals with direct gaps over 1.2 eV, it missed the refractive index measured below the gap by 3% on average, while Abbe numbers were about a quarter too high, and absorption near the edge was often only half the measured."}, "notes": ["If p, d or f levels of Tl and I form a band edge, spin–orbit coupling mixes them, which can shrink the spread between polarisations.", "The onsets share the error of HSE06's gap. In our tests on ten halides of Tl or Pb, HSE06 without spin–orbit coupling missed the measured gap by 0.3 eV on average, either way.", "In our tests on five halides of Tl or Pb, HSE06's gap with the coupling was 0.4 to 1.0 eV narrower than the measured one.", "Coordinates of k are in the reciprocal axes of the conventional cell.", "The remaining notes are on the crystal's structure and ground state.", "Without spin–orbit coupling, the gap in r²SCAN+rVV10 of a halide of Tl or Pb is typically about 10% too narrow.", "With spin–orbit coupling a gap in r²SCAN+rVV10 is usually too narrow, so it needn't be nearer the real one than the gap without."], "caution": "Some of these results are doubtful; see the notes after them.", "values": {"refractive_index_at_long_wavelengths": 2.33, "electronic_permittivity": 5.44, "refractive_index_at_589_nm": 2.53, "refractive_index_at_589_nm_by_polarisation": {"nearly perpendicular to the ab plane": 2.52, "at 6° from a": 2.53, "along b": 2.54}, "birefringence_at_long_wavelengths": 0.011, "birefringence_at_589_nm": 0.016, "abbe_number": null, "onset_of_direct_absorption_at_1_per_μm_eV": 2.73, "onset_above_band_gap_eV": 0.21, "onset_of_direct_absorption_at_10_per_μm_eV": 3.38, "direct_absorption_at_589_nm_per_μm": 0, "efficiency_of_an_ideal_solar_cell_0.5_μm_thick_by_direct_absorption_percent": 8.3}, "structure": {"cell": {"a": 8.306, "b": 4.793, "c": 8.451, "beta": 109.08}, "sites": [["Rb", "1a", 0, 0, 0], ["Tl", "1e", 0.5, 0.5, 0], ["Ga", "1f", 0, 0.5, 0.5], ["Ga", "1g", 0.5, 0, 0.5], ["I", "2m", 0.2468, 0, 0.7277], ["I", "2n", 0.2629, 0.5, 0.2762]], "relaxed_in": "r²SCAN+rVV10", "starting_structure": "a calculated one from the Alexandria database"}, "ground_state": {"method": "r²SCAN+rVV10", "program": "dft", "energy_above_hull_meV_per_atom": 126, "magnetic_order": "none"}, "notes_on_the_results": {"notes": ["Every transition is moved up by 0.35 eV, which makes the least direct gap 2.56 eV, as in HSE06. The band gap in HSE06 is 2.53 eV, and without phonons nothing is absorbed between the two.", "The transition across r²SCAN+rVV10's least direct gap, at the zone-boundary point k = (0.5, 0.5, −0.5), is allowed: its Kane energy 2|p|²/m is 1.22 eV, as a mean over polarisations.", "Some polarisation reaches 1 per μm at 2.63 eV, and at 2.85 eV all of them do, a spread of 0.22 eV. The first polarisation lies along b and the last at 33° from a, 90° apart.", "Up to 10 eV, the mean ε₂, smoothed by 0.1 eV, has a peak of 13 at 4.8 eV.", "The mean index rises by 0.2044 from 656 to 486 nm, for an Abbe number of 7.5, which doesn't count, since the crystal absorbs at or near those wavelengths.", "Sunlight (AM1.5G) offers 5.9 mA/cm² above the band gap of 2.53 eV, of which a film 500 nm thick on a mirror, with no reflection at its front, absorbs 4.1. With only the radiative loss of a perfect absorber with that gap, a film's efficiency would be 8.3%.", "Spin–orbit coupling, which is left out, narrows the least direct gap by 0.27 eV, and may move the onsets by as much."]}, "run_times": {"this_property": ["HSE06 single point with band energies (8 atoms, 45 k-points, bands at 8 k-points): 37 s on 16 vCPUs (Intel Xeon).", "r²SCAN+rVV10 single point with independent-particle optics (8 atoms, 54 k-points, 112 bands, k·p interpolation between the k-points): 95 s on 4 vCPUs (Intel Xeon).", "r²SCAN+rVV10 single point with independent-particle optics (8 atoms, 54 k-points, 1 k-point for the optics, 18 empty bands): 40 s on 4 vCPUs (Intel Xeon).", "Together these used 19 vCPU-minutes."]}}